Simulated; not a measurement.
{"material": "amorphous Sb₁₇Ga₇Se₇₆", "family": "selector and phase-change alloys", "design": {"base": "Se", "second": "Sb", "second_percent": 17, "third": "Ga", "third_percent": 7, "fourth": null, "fourth_percent": 0}, "nominal_atomic_percent": {"Ga": 7.0, "Sb": 17.0, "Se": 76.0}, "method": "One cell of this glass. A learned potential (a NEP) made a melt of about 100 atoms at 1400 K. The DFT code then cooled it on r²SCAN+rVV10's own forces, from 1200 to 300 K at 14 K/ps under 0.3 GPa, at Γ, with large-core PAW datasets, a cutoff of 300 eV, a smearing of 0.15 eV, steps of 10 fs and a loose convergence of the electrons. It then relaxed the atoms and the volume at 0 K, with its usual datasets. One cell's values scatter about the glass's. The load was chosen to bring six trial glasses near their measured densities when a learned potential cooled them. So fast a quench leaves more disorder than a real glass has, and the composition may really crystallise or unmix. The DFT code calculated the cells in r²SCAN+rVV10 at Γ, without spin. A cell counts as relaxed if no force is over 0.15 eV/Å. A learned potential proposes how the ions follow a strain or a field, and directions in which it slides are pinned. That can leave one cell's modulus a fifth too high. The moduli are Voigt's averages, an upper bound. Neighbours are counted within 0.4 Å of the sum of their covalent radii but not across four-membered rings, and their means are over the atoms. The mean bond length averages each kind of bond's median. The formation energy is from the elements' crystals, in the same build and at the same cutoff but on their own k-meshes, with no correction. The electrons' responses are plain r²SCAN's. ε∞ and the Born charges are by perturbation theory, on a shifted 2×2×2 mesh. The spectrum is the DFT code's, of independent electrons on a 2×2×2 mesh, with the empty bands raised by HSE06's shift. Tauc's line is fitted where α is 100,000 to 400,000 per cm. The index is at 1550 nm, from that spectrum alone. The index leaves out the defects' absorption, below the Tauc gap or under 0.25 eV in r²SCAN. From that cut up to the foot of the range of Tauc's fit, or to 0.2 eV above the cut if that is higher, ε₂ is capped by a curve of Tauc's form, (1 − cut/E)², which is scaled to meet the spectrum there, so that ε₂ falls to zero with no step. That shape is a choice. The cut, and the share of ε₂ that the cap keeps, are the whole glass's. A nearly gapless cell's index can be a fifth from the others'. In plain r²SCAN this cell's gap is 1.11 eV at Γ, but 1.05 eV on the spectrum's mesh, so a gap at Γ overstates its band gap.", "check_against_measurements": "None of these values has been checked against measurements.", "atoms_in_the_cell": {"Ga": 7, "Sb": 17, "Se": 76}, "density_g_per_cm3": 4.681, "youngs_modulus_gpa": null, "mean_coordination": 2.42, "mean_bond_length_angstrom": 2.491, "formation_energy_ev_per_atom": -0.136, "static_dielectric_constant": 13.985, "refractive_index": 2.828, "tauc_gap_ev": 1.606, "bulk_modulus_gpa": null, "shear_modulus_gpa": null, "electronic_dielectric_constant": 8.218, "hse06_gap_between_levels_at_gamma_ev": 1.573, "failures": [], "structure_relaxed_by_dft": {"cubic_cell_side_angstrom": 14.481, "positions_angstrom": {"Ga": [[2.117, 14.086, 9.416], [5.287, 0.172, 11.362], [4.542, 0.648, 7.636], [12.152, 3.761, 3.89], [1.968, 2.459, 6.873], [3.795, 9.863, 4.402], [14.458, 2.04, 12.212]], "Sb": [[9.344, 1.865, 6.789], [13.299, 1.604, 7.237], [6.618, 3.545, 12.527], [3.1, 11.993, 1.192], [13.112, 8.551, 5.976], [4.992, 11.099, 12.126], [4.144, 13.925, 3.997], [1.862, 6.2, 5.857], [7.66, 7.335, 11.155], [11.111, 9.125, 13.185], [6.168, 3.022, 5.571], [14.204, 11.415, 13.654], [2.167, 2.297, 1.078], [8.966, 13.827, 11.932], [3.978, 8.455, 7.835], [12.028, 12.336, 2.333], [11.834, 5.092, 12.173]], "Se": [[2.74, 6.674, 1.73], [1.369, 9.265, 13.86], [14.331, 4.398, 11.905], [10.596, 13.54, 8.664], [9.835, 12.239, 13.854], [3.761, 4.905, 2.821], [10.945, 0.302, 3.99], [7.595, 9.532, 0.002], [0.652, 2.126, 4.832], [11.573, 3.354, 6.354], [12.271, 1.69, 2.663], [12.011, 2.299, 9.736], [4.485, 1.178, 0.529], [5.409, 12.361, 2.31], [4.515, 13.412, 9.381], [11.415, 8.885, 3.996], [10.604, 5.397, 3.078], [6.874, 6.974, 2.723], [6.426, 0.458, 6.192], [6.548, 1.94, 10.47], [8.82, 12.336, 9.794], [11.644, 3.384, 14.127], [7.803, 3.843, 7.436], [9.519, 3.648, 0.595], [11.401, 6.67, 6.453], [1.263, 8.404, 11.694], [4.349, 5.324, 10.185], [3.261, 11.347, 6.212], [4.711, 6.82, 11.983], [3.487, 8.701, 11.018], [0.961, 10.587, 8.895], [4.132, 3.048, 7.718], [6.095, 10.611, 4.478], [8.736, 0.61, 3.168], [6.014, 4.971, 1.985], [0.295, 12.656, 9.92], [5.223, 1.506, 2.79], [8.064, 7.336, 13.724], [10.235, 10.605, 6.545], [9.692, 1.995, 9.612], [12.822, 0.599, 11.17], [2.286, 9.973, 2.577], [4.074, 7.578, 5.308], [11.622, 13.649, 0.098], [12.327, 7.897, 9.76], [2.224, 0.013, 6.968], [11.874, 11.766, 7.783], [7.391, 6.144, 4.957], [10.184, 8.674, 10.609], [1.402, 5.627, 14.459], [5.26, 9.665, 14.322], [8.58, 4.83, 11.484], [9.555, 11.558, 2.745], [11.859, 7.246, 2.349], [2.923, 4.024, 13.742], [8.294, 7.947, 6.102], [9.296, 12.16, 5.01], [8.558, 2.76, 4.134], [6.623, 9.55, 6.634], [6.554, 13.294, 12.933], [14.478, 4.331, 4.2], [12.868, 10.173, 1.03], [1.904, 13.823, 2.66], [0.296, 7.524, 4.297], [0.316, 0.962, 14.291], [5.552, 6.358, 8.476], [3.222, 0.381, 12.53], [12.077, 5.939, 8.605], [2.149, 1.655, 10.803], [12.739, 7.123, 13.521], [12.712, 10.619, 11.738], [0.943, 11.076, 6.61], [0.36, 3.301, 8.397], [8.071, 2.042, 14.127], [1.571, 7.291, 8.168], [6.739, 10.138, 10.643]]}}, "notes_on_the_results": {"why_null": "Values of youngs_modulus_gpa, bulk_modulus_gpa and shear_modulus_gpa that aren't known to be sound are left out."}, "run_times": ["melt and quench on a learned NEP in LAMMPS, and an anneal on PET-MAD-S 1.6, of which only 4 hot melts are used here, 6 runs (100 atoms): 1,101 to 1,150 s each on 4 vCPUs (AMD EPYC).", "r²SCAN+rVV10 dynamics in the DFT code, for one of a quench's four stages, 16 runs (100 atoms): 195 to 269 s each on one H100.", "r²SCAN+rVV10 relaxation, 4 runs (100 atoms): 96 to 109 s each on 8 vCPUs (AMD EPYC).", "r²SCAN optical spectrum and HSE06 levels in the DFT code, 4 runs (100 atoms): 141 to 457 s each on 16 vCPUs (AMD EPYC, Intel Xeon).", "r²SCAN+rVV10 elastic constants in the DFT code, with the ions' moves proposed by the learned potential PET-MAD-S 1.6, 4 runs (100 atoms): 161 to 274 s each on 16 vCPUs (AMD EPYC).", "r²SCAN response to a field in the DFT code, 4 runs (100 atoms): 21 to 23 s each on one H100.", "r²SCAN+rVV10 force constants in the DFT code, along moves proposed by the learned potential PET-MAD-S 1.6, 4 runs (100 atoms): 117 to 210 s each on 16 vCPUs (AMD EPYC, Intel Xeon)."]}